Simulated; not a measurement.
{"formula": "Ba2TiSnO6", "space_group": "Fm-3m", "property": "Seebeck coefficient against doping and temperature", "of": {"carriers": "electrons"}, "method": {"name": "Boltzmann equation at a constant relaxation time, on HSE06's bands with spin–orbit coupling", "program": "The DFT code and BoltzTraP2 26.3.1", "known_error": "In our only tests with gaps over 1 eV in r²SCAN, on three oxides and TiCoSb, whose gaps reach 2.2 eV, it fell short of all 14 measured coefficients, typically by a third. Our tests had bands that were fitted to HSE06's levels at fewer k-points."}, "notes": ["Each mass is that of one parabolic band with as many electrons and the same conductivity or Seebeck coefficient.", "While one sign of carrier conducts, the coefficient depends on how the relaxation time changes with energy, and not on its length. The second set of values has scattering in proportion to the density of states, which in doped crystals missed measurements by more, nearly always falling short, and sometimes had the wrong sign.", "Doping only moves the Fermi level in the static crystal's bands, which is crude at 10²¹ per cm³. Phonon drag and polarons are left out, and whether the crystal can be so doped or so heated isn't calculated.", "The remaining notes are on the crystal's structure and ground state.", "In a wide-gap oxide of Ti, V, Nb, Ta, Mo or W, the gap in r²SCAN is typically 0 to 15% below the measured edge of absorption, by our tests."], "structure": {"cell": {"a": 8.124}, "sites": [["Ba", "8c", 0.25, 0.25, 0.25], ["Ti", "4a", 0, 0, 0], ["Sn", "4b", 0.5, 0.5, 0.5], ["O", "24e", 0.2441, 0, 0]], "relaxed_in": "r²SCAN", "starting_structure": "a calculated one from the Alexandria database"}, "values": {"net_doping_per_cm3": [1e+18, 1e+19, 1e+20, 1e+21], "seebeck_coefficient_microvolt_per_K": {"300 K": [-489, -294, -125, -96], "600 K": [-662, -465, -283, -168], "900 K": [-787, -589, -395, -227]}, "seebeck_coefficient_with_scattering_by_density_of_states_microvolt_per_K": {"300 K": [-436, -242, -73, 82], "600 K": [-557, -360, -170, -3], "900 K": [-651, -453, -257, -73]}, "conductivity_over_relaxation_time_1e18_per_ohm_m_s": {"300 K": [0.057, 0.57, 5.1, 20], "600 K": [0.029, 0.28, 2.6, 16], "900 K": [0.015, 0.15, 1.5, 12]}, "fermi_level_above_the_conduction_band_bottom_eV": {"300 K": [-0.08, -0.02, 0.07, 0.18], "600 K": [-0.26, -0.14, -0.01, 0.12], "900 K": [-0.49, -0.31, -0.13, 0.06]}, "conductivity_mass_in_electron_masses": {"300 K": [0.49, 0.5, 0.55, 1.4], "600 K": [0.98, 0.99, 1.1, 1.8], "900 K": [1.9, 1.9, 1.9, 2.4]}, "seebeck_mass_in_electron_masses": {"300 K": [0.96, 0.97, 1.0, 3.4], "600 K": [1.8, 1.9, 2.1, 3.6], "900 K": [3.2, 3.2, 3.3, 4.0]}, "highest_power_factor_over_relaxation_time_1e10_W_per_m_K2_s": {"300 K": 19, "600 K": 45, "900 K": 61}, "doping_at_that_power_factor_per_cm3": {"300 K": 1e+21, "600 K": 1e+21, "900 K": 1e+21}, "seebeck_coefficient_at_that_power_factor_microvolt_per_K": {"300 K": -96, "600 K": -168, "900 K": -227}, "with_a_coefficient_of_at_least_100_microvolt_per_K": {"highest_power_factor_over_relaxation_time_1e10_W_per_m_K2_s": {"300 K": 8.0}, "doping_at_that_power_factor_per_cm3": {"300 K": 8e+19}, "seebeck_coefficient_at_that_power_factor_microvolt_per_K": {"300 K": -136}}, "gap_of_these_bands_eV": 4.48}, "ground_state": {"method": "r²SCAN", "program": "dft", "energy_above_hull_meV_per_atom": 0, "magnetic_order": "none"}, "notes_on_the_results": {"notes": ["HSE06's levels were calculated at every k-point. A rough fit to them, from r²SCAN's bands, served only to choose the first of those k-points.", "The bands have a gap of 4.48 eV, against a gap of 3.41 eV in r²SCAN with spin–orbit coupling.", "Within 0.3 eV of their bottom, the conduction bands have minima at X (3 valleys), at X (3 valleys, 0.18 eV higher), at Γ (one valley, 0.24 eV higher) and at Γ (one valley, 0.25 eV higher). Valleys with a barrier of under 15 meV between them count as one. Where two bands cross, the interpolation can make the crossing look like a valley.", "The sums count the calculated bands' states within 1.2 eV of the band edges, with BoltzTraP2's limit on the Fermi function's argument (fd._FD_XMAX) set to 60. For the second set, our script finds the mean squared velocity at each energy in bins of 0.005 meV, on up to eight randomly shifted k-meshes.", "BoltzTraP2 interpolated the bands from 83 k-points that symmetry leaves distinct, and misses further points near the edges by about 2 meV. As a check, the sums were repeated with those further points in the interpolation, with other random shifts. That changes the given tables of Seebeck coefficients and conductivities by 2% or less, with a coefficient's size taken as at least 86 μV/K and at most 500.", "The highest power factor is sought among the dopings of 10¹⁷ to 10²¹ per cm³ that give the coefficient the carriers' own sign, and leave the Fermi level within 0.5 eV of the gap. At 300, 600 and 900 K it is still rising at one of those limits. At 300 K its coefficient is under 100 μV/K in size, so the carriers' own conduction of heat would leave a poor thermoelectric."]}, "run_times": {"this_property": ["r²SCAN+SOC single point with band energies, 5 runs (10 atoms, 4×4×4 k-mesh): from 11 s (bands at 4 k-points) to 19 s (bands at 15 k-points) on 4 vCPUs (Intel Xeon), summing to 76 s.", "r²SCAN+SOC single point with band energies (10 atoms, 4×4×4 k-mesh, bands at 70 k-points): 13 s on 16 vCPUs (Intel Xeon).", "Gaussian-process model of a hybrid's correction to the bands, 4 runs: 1 to 2 s each on 4 vCPUs (AMD EPYC), summing to 6 s.", "HSE06+SOC single point with band energies, 3 runs (10 atoms, 3×3×3 k-mesh, light settings): from 54 s (bands at 20 k-points) to 60 s (bands at 28 k-points) on 16 vCPUs (Intel Xeon), summing to 2.9 min.", "HSE06+SOC single point with band energies, 2 runs (10 atoms, 3×3×3 k-mesh, light settings): 19 s (bands at 2 k-points) and 11 min (bands at 111 k-points) on 16 vCPUs.", "BoltzTraP2, band interpolation and Boltzmann transport, 2 runs (10 atoms, 13 bands): 29 s (83 irreducible k-points) and 30 s (107 irreducible k-points) on 4 vCPUs (AMD EPYC).", "BoltzTraP2, band interpolation and search for valleys (10 atoms, 13 bands, 83 irreducible k-points): 5 s on 4 vCPUs (AMD EPYC).", "Together these used 4.1 vCPU-hours."]}}